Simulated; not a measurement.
{"formula": "TiMoAl2", "space_group": "P4/mmm", "property": "electric field gradients and quadrupole couplings", "method": {"name": "r²SCAN", "program": "dft", "known_error": "In our tests on 74 crystals, 83 quadrupole couplings of various elements lay typically 10% from the measured ones, and within 25% four times in five, though small ones can be far off."}, "notes": ["The gradients are for atoms at rest. Vzz is the tensor's principal value of largest size. A coupling is the size of eQVzz/h, for the isotope's tabulated quadrupole moment Q (Stone, IAEA, INDC(NDS)-0833, 2021)."], "caution": "Some of these results are doubtful; see the notes after them.", "structure": {"cell": {"a": 3.835, "c": 4.184}, "sites": [["Ti", "1a", 0, 0, 0], ["Mo", "1c", 0.5, 0.5, 0], ["Al", "2e", 0, 0.5, 0.5]], "relaxed_in": "r²SCAN", "starting_structure": "a calculated one from the Alexandria database"}, "values": {"sites": {"Ti": {"Vzz_1e21_V_per_m2": 3.45, "asymmetry": 0.0, "isotope": "49Ti", "quadrupole_coupling_size_MHz": 20.6, "highest_NQR_line_MHz": 4.42}, "Mo": {"Vzz_1e21_V_per_m2": -2.07, "asymmetry": 0.0, "isotope": "95Mo", "quadrupole_coupling_size_MHz": 1.1, "highest_NQR_line_MHz": 0.33}, "Al": {"Vzz_1e21_V_per_m2": -2.37, "asymmetry": 0.03, "Vzz_axis": "along c", "isotope": "27Al", "quadrupole_coupling_size_MHz": 8.42, "highest_NQR_line_MHz": 2.53}}}, "ground_state": {"method": "r²SCAN", "program": "dft", "energy_above_hull_meV_per_atom": 49, "magnetic_order": "none"}, "notes_on_the_results": {"notes": ["By Löwdin's projections, Al's p orbital along the axis of Vzz holds 0.93 electrons, and the two across it 0.73 each on average. These counts move charge from anions to cations, so they compare only between sites with like neighbours, and to about 0.03 electron. In our tests such counts followed large changes of a gradient, but not always those of about 10%.", "At Ti and Mo, a coarser mesh of k-points may change the gradient by up to a quarter, or by 0.04 × 10²¹ V/m² where it is small."]}, "run_times": {"this_property": ["r²SCAN single point with electric field gradients (4 atoms, 15,876 k-points): 5 s on 16 vCPUs (AMD EPYC).", "r²SCAN single point with electric field gradients (4 atoms, 6,300 k-points): 12 s on 4 vCPUs (AMD EPYC).", "r²SCAN single point (4 atoms, 3,168 k-points): 11 s on 4 vCPUs (AMD EPYC).", "Together these used 2.9 vCPU-minutes."]}}